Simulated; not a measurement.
{"formula": "CsHgHF6", "space_group": "Cm", "property": "spin–orbit splittings at the band edges", "method": {"name": "r²SCAN with spin–orbit coupling", "program": "dft", "known_error": "In our tests on 11 semiconductors with no atom heavier than tellurium, r²SCAN's split-off energies were typically 5% under the measured ones (in Carrier and Wei, arXiv:cond-mat/0403409), while its gaps are usually too narrow, and its spin splittings have had only one test against measurement (Sakano et al., arXiv:1205.3005)."}, "notes": ["The bands, and so the gap, were made self-consistent with spin–orbit coupling, with no atom moved.", "Coordinates of k are in the reciprocal axes of the conventional cell."], "caution": "Some of these results are doubtful; see the notes after them.", "values": {"r²SCAN_gap_without_the_coupling_eV": 0.78, "r²SCAN_gap_with_the_coupling_eV": 0.81, "valence_top_at": "zone-boundary point k = (0.5, 0.5, −0.5)", "conduction_bottom_at": "Γ", "valence_spin_splitting_meV": 0, "valence_spin_splitting_coefficient_α_eV_Å": 0.12, "conduction_spin_splitting_meV": 0, "conduction_spin_splitting_coefficient_α_eV_Å": "under 0.05"}, "structure": {"cell": {"a": 9.343, "b": 4.911, "c": 6.474, "beta": 96.86}, "sites": [["Cs", "2a", 0, 0, 0], ["Hg", "2a", 0.3337, 0, 0.5358], ["H", "2a", 0.7414, 0, 0.3005], ["F", "2a", 0.1305, 0, 0.4432], ["F", "2a", 0.2932, 0, 0.8219], ["F", "2a", 0.3767, 0, 0.2515], ["F", "2a", 0.5348, 0, 0.6424], ["F", "2a", 0.6901, 0, 0.155], ["F", "2a", 0.8224, 0, 0.4898]], "relaxed_in": "r²SCAN", "starting_structure": "a calculated one from the Alexandria database"}, "ground_state": {"method": "r²SCAN", "program": "dft", "energy_above_hull_meV_per_atom": 0, "magnetic_order": "none"}, "notes_on_the_results": {"notes": ["r²SCAN's gap with the coupling, 0.81 eV, is well under HSE06's with spin–orbit coupling, 2.06, which can make the spin splittings many times too large.", "Without the coupling, neither edge is a threefold level that lies clear of the other bands, so no split-off energy is given.", "Spins at the valence edge: the band's two branches lie within 1 meV of each other. Near the zone-boundary point k = (0.5, 0.5, −0.5) they part by 2αk, with a linear coefficient α of 0.12 eV Å roughly along [0 1 0] and next to nothing across it. The spins keep mostly to one axis, roughly along [3 0 −1]. Their component along it makes up 100% of their squared length, with each direction of k weighted by its splitting squared. Rashba's pattern makes up 51% of the spins' squared length, with the same weights.", "Spins at the conduction edge: the band's two branches lie within 1 meV of each other. Near Γ they have no splitting that is linear in k, or one with a coefficient under 0.05 eV Å. The fit gives about 0.008, which is too small to be resolved here.", "The remaining notes are on the crystal's structure and ground state.", "At its size, the gap in r²SCAN is typically 20 to 40% too narrow, by our tests, and can be under half the real one."]}, "run_times": {"this_property": ["r²SCAN+SOC single point with band energies (9 atoms, 120 k-points, with a search for the band edges over many further k-points): 17 s on 16 vCPUs (AMD EPYC)."]}}